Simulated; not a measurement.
{"step": "Ti(CH3C(CH2)CH3)(N(CH3)2)2Cl* → Ti(N(CH3)2)2Cl* + CH3C(CH2)CH3*", "face": "Al₃Ti(110)", "about": "Part of a network of reactions for the thermal atomic layer deposition of Al3Ti on itself. The slab was cut from the crystal at rev-vdW-DF2's lattice (a = 3.833, c = 8.610 Å), and is 8.1 Å thick, with its lowest 57% of atoms held and Al outermost. In rev-vdW-DF2 it had the lowest surface energy of 23 endings of 9 low-index faces that aren't polar, each in its smallest cell, at chemical potentials midway between those of the film's equilibria with its two neighbouring solids. In rev-vdW-DF2's tests of this slab with Cl, CO and an adatom, a finer k-mesh than the energies' moved an energy of adsorption by up to 0.03 eV (1.9%), a wider cell (where the site was the same) by 0.007 eV (0.5%), and more held layers by 0.07 eV (4.5%), where the percentages are of those energies' mean size.", "method": "Plane-wave PAW DFT in our DFT code. rev-vdW-DF2 made the structures and vibrations, from starts that learned potentials proposed, and r²SCAN+rVV10, optB88-vdW and RPBE are single points on those structures. optB88-vdW is close kin to rev-vdW-DF2, so their agreement shows little, and RPBE has no dispersion, so it binds large fragments too weakly. A star marks what is adsorbed. Each fragment is alone in its cell on a clean face, where a film that grows is crowded and rough. Energies are electronic, with no zero-point energy unless they say so. The slab is Al88Ti24, with its lowest 64 atoms held, in a cell of 1.87 nm² by 25 Å, with a dipole correction. Its k-mesh is 2×2 shifted for structures and 2×2 shifted for energies, which are extrapolated from a Gaussian smearing of 0.2 eV. Each energy had a search for lower electronic states. rev-vdW-DF2's also tested for a magnet, and the other methods have spin only where it found one. Wavenumbers are with the slab held still, so by the reduced mass the stretch of a bond to one of its atoms is too low, by up to about half where that atom is much the lighter. Reactants and products are each at their lowest found, and apart, from runs that aren't among those timed here. Atoms count as bonded within 1.22 times the sum of their covalent radii plus 0.1 Å, and hollows of different stacking aren't told apart.", "search": "The learned potential PET-MAD began 32 scans, and refined the lowest, which it also tried at 24 other places. Another learned potential climbed from 32 copies of the lowest tops. DFT tried 2 of the lowest paths, and a lower one may exist. Moves between sites and conformers are taken to be faster than the step. One calculator jumped between all these structures, which is the likely cause of any warning on its trajectory's energy.", "known_errors": ["Against 15 barriers of small molecules on Ru, Rh, Ir and NiAl, derived from measurements (three are those of functionals that match molecular beams, one of them RPBE), the mean absolute error was 0.41 eV (46% of the mean size) in rev-vdW-DF2, 0.50 (55%) in r²SCAN+rVV10, 0.35 (39%) in optB88-vdW and 0.16 (18%) in RPBE. On average rev-vdW-DF2 put the 7 from the gas 0.56 eV (77%) too low, the 5 splittings on the surface 0.29 eV (31%) too low and the 3 recombinations 0.28 eV (22%) too high. In rev-vdW-DF2, 29 differences between them of over 0.2 eV (0.87 on average) were 58% off, and 86% had the right sign. So rev-vdW-DF2 missed our pass mark (0.2 eV and 25%, with differences under 50% off and 85% right in sign). RPBE met it. Trends between faces are barely tested. No measured case had a halogen, a precursor or a large ligand, or was on Mo or a silicide.", "In all 26 whole reactions that were checked against tabulated enthalpies (of metal halides, carbonyls and RuO₄), all four methods put the way from the gaseous precursor to the film too far uphill, by a mean 1.6 to 1.9 eV a molecule (47% to 57% of the mean size). Their spread doesn't show this error, and how it's shared among the steps is unknown.", "A random 162 steps were searched again on PET-MAD alone, about three times as hard and from another seed. In rev-vdW-DF2 its top was over 0.1 eV lower (about 14% of a typical barrier) in 24, and that much higher in 11. Only 10 of the lower ones were converged saddles that lead to the products, and those were at most 0.5 eV lower.", "As a test of the program alone, VASP made r²SCAN+rVV10 single points on the same structures for 1099 steps of smaller fragments without spin. Its barriers differed from our DFT code's by a mean 0.004 eV (0.6% of their mean size), and by at most 0.03."], "outcome": "The top is a saddle that was converged on DFT's forces, with a negative curvature along its mode. DFT relaxations from its two sides gave the structures before and after it. Those could stop at 0.05 eV/Å, so either may be a shelf and no true minimum.", "top_above_the_reactants_eV": {"rev-vdW-DF2": 0.53, "r²SCAN+rVV10": 0.46, "optB88-vdW": 0.52, "RPBE": 0.28, "range": "0.25 eV, 56% of their mean size (0.07 eV without RPBE)"}, "reaction_energy_eV": {"rev-vdW-DF2": -0.38, "r²SCAN+rVV10": -0.38, "optB88-vdW": -0.41, "RPBE": -1.07, "range": "0.69 eV, 123% of their mean size (0.03 eV without RPBE)", "signs": "agree"}, "rates": {"about": "By transition-state theory, at kT/h over the highest in free energy of the top and the two sides, with no tunnelling, diffusion or count of equivalent paths. Where two fragments meet, a constant is per site, and is to be multiplied by both coverages. The adsorbate's atoms vibrate harmonically on a rigid slab, with imaginary modes and those under 50 cm⁻¹ raised to that, which understates the entropy of what is loosely bound.", "°C": [200, 300, 400], "forward": {"rev-vdW-DF2_zero_point_change_to_the_top_eV": -0.05, "rev-vdW-DF2_prefactor_over_the_top_at_300_°C_per_s": "6.1e+13", "log10_rate_constant_per_s": {"rev-vdW-DF2": [8.6, 9.6, 10.3], "r²SCAN+rVV10": [9.4, 10.3, 10.9], "optB88-vdW": [8.7, 9.7, 10.4], "RPBE": [11.3, 11.8, 12.2], "range": [2.7, 2.2, 1.9], "range_without_RPBE": [0.8, 0.7, 0.6]}}, "backward": {"rev-vdW-DF2_zero_point_change_to_the_top_eV": -0.03, "rev-vdW-DF2_prefactor_over_the_top_at_300_°C_per_s": "2.4e+10", "log10_rate_constant_per_s": {"rev-vdW-DF2": [1.0, 2.6, 3.8], "r²SCAN+rVV10": [1.8, 3.3, 4.3], "optB88-vdW": [0.8, 2.5, 3.6], "RPBE": [-3.6, -1.2, 0.5], "range": [5.4, 4.5, 3.8], "range_without_RPBE": [1.0, 0.8, 0.7]}}}, "in_rev-vdW-DF2": {"apart": {"Ti(CH3C(CH2)CH3)(N(CH3)2)2Cl*": "Ti to 4 Al and 1 Ti; C to 1 Al (×2); N to 1 Al (×2); Cl to 1 Al", "Ti(N(CH3)2)2Cl*": "Ti to 4 Al and 1 Ti; N to 1 Al (×2)", "CH3C(CH2)CH3*": "no bond to the slab"}, "along_the_path": {"before": {"eV_against_the_top_on_the_structures_mesh": -0.53, "parting_Ti1–C2_Å": 2.23, "bonded": "Ti to 4 Al and 1 Ti; C to 1 Al (×2); N to 1 Al (×2); Cl to 1 Al"}, "top": {"eV_against_the_top_on_the_structures_mesh": 0.0, "parting_Ti1–C2_Å": 4.08, "bonded": "Ti to 4 Al and 1 Ti; C to 2 Al; C to 1 Al; N to 1 Al (×2); Cl to 1 Al"}, "after": {"eV_against_the_top_on_the_structures_mesh": -0.74, "parting_Ti1–C2_Å": 5.24, "bonded": "Ti to 4 Al and 1 Ti; N to 1 Al (×2); Cl to 1 Al"}}, "at_the_top": {"bonds_to_the_slab_Å": {"Ti1–Ti(s)": [2.7], "Ti1–Al(s)": [2.78, 2.87, 2.87, 3.12], "C2–Al(s)": [2.37, 2.38], "C5–Al(s)": [2.08], "N18–Al(s)": [2.0], "N27–Al(s)": [1.99], "Cl32–Al(s)": [2.48]}, "own_bonds_Å": {"C2–C5": 1.5, "C5–C6": 1.52, "C5–C10": 1.52, "Ti1–N18": 2.19, "C14–N18": 1.48, "N18–C19": 1.48, "Ti1–N27": 2.14, "C23–N27": 1.47, "N27–C28": 1.48, "Ti1–Cl32": 2.42}, "bader_charge_e": -2.17, "bader_charges_e": {"Ti1": 1.19, "C2": -0.59, "C5": -0.44, "C6": 0.02, "C10": 0.02, "C14": 0.29, "N18": -1.35, "C19": 0.3, "C23": 0.28, "N27": -1.36, "C28": 0.31, "Cl32": -0.75}, "work_function_eV": {"clean": 4.31, "with_it": 3.8}, "d_band_centre_of_the_bonded_atoms_when_clean_eV": 1.23, "moment_of_the_cell_μB": 0.58, "largest_move_of_a_slab_atom_Å": 0.2, "wavenumbers_cm-1": "67i 66 78 87 99 104 114 117 125 154 164 180 182 188 196 200 212 214 225 241 244 260 265 274 277 291 307 327 364 391 402 409 439 486 490 562 701 885 889 900 931 964 982 1009 1014 1029 1046 1067 1069 1085 1103 1122 1123 1192 1198 1205 1214 1339 1355 1371 1379 1382 1406 1410 1413 1415 1419 1420 1430 1433 1435 1436 1437 1441 1449 1451 2855 2865 2870 2878 2881 2895 2897 2920 2934 2936 2946 2950 2959 2970 3004 3005 3016 3018 3029 3036", "structure_Å": "Ti1 0.00 0.00 1.43; C2 -4.03 -0.26 1.99; H3 -4.32 -1.31 2.09; H4 -3.18 -0.01 2.64; C5 -5.20 0.67 2.14; C6 -6.46 -0.02 2.62; H7 -6.37 -0.29 3.68; H8 -7.35 0.63 2.52; H9 -6.67 -0.94 2.06; C10 -4.94 1.96 2.91; H11 -4.63 1.73 3.95; H12 -5.86 2.56 2.97; H13 -4.18 2.60 2.46; C14 0.93 -2.72 2.75; H15 1.12 -2.30 3.75; H16 0.74 -3.81 2.87; H17 1.84 -2.59 2.16; N18 -0.23 -2.07 2.11; C19 -1.40 -2.33 2.97; H20 -1.49 -3.42 3.18; H21 -2.33 -2.02 2.48; H22 -1.32 -1.81 3.94; C23 -1.56 2.17 2.63; H24 -2.31 1.73 1.96; H25 -1.83 3.24 2.78; H26 -1.62 1.68 3.63; N27 -0.22 2.04 2.04; C28 0.74 2.80 2.88; H29 0.39 3.84 2.98; H30 1.73 2.81 2.42; H31 0.83 2.35 3.89; Cl32 2.23 0.11 2.37; Ti(s) -0.26 0.02 -1.26; Al(s) 2.23 0.84 0.00; Al(s) -2.71 -0.74 0.08; Al(s) -0.54 -2.53 0.20; Al(s) -0.05 2.55 0.12; Al(s) -4.90 0.90 0.10"}}, "notes": ["Whatever has over nine atoms other than H is in a wider cell than the rest. Each energy is taken against its own cell's clean slab."], "doubts": ["Some of these results are doubtful; see the notes after them."], "notes_on_the_results": {"doubts": ["The top has a moment in r²SCAN+rVV10 that differs from rev-vdW-DF2's by over 2 μB, so that energy may include the slab's own magnetism."]}, "run_times": ["a search for a fragment's poses with the learned potential PET-MAD (144 atoms): 1,381 s on 16 vCPUs (AMD EPYC).", "a search for a step's saddles with the learned potential PET-MAD (144 atoms): 1,190 s on 16 vCPUs (Intel Xeon).", "rev-vdW-DF2 search for a saddle and its ends in our DFT code, with the learned potential PET-MAD choosing the steps, 2 runs (144 atoms): 1,602 to 1,644 s each on 16 vCPUs (Intel Xeon).", "rev-vdW-DF2 relaxation of a slab in our DFT code (112 atoms): 39 s on 16 vCPUs (AMD EPYC).", "rev-vdW-DF2 single point on a slab in our DFT code, with a search for lower electronic states, 3 runs (112 to 144 atoms): 31 to 257 s each on 16 vCPUs (AMD EPYC, Intel Xeon).", "r²SCAN+rVV10 single point on a slab in our DFT code, with a search for lower electronic states, 2 runs (112 to 144 atoms): 267 to 1,427 s each on 16 vCPUs (AMD EPYC, Intel Xeon).", "optB88-vdW single point on a slab in our DFT code, with a search for lower electronic states, 2 runs (112 to 144 atoms): 34 to 176 s each on 16 vCPUs (AMD EPYC).", "RPBE single point on a slab in our DFT code, with a search for lower electronic states, 2 runs (112 to 144 atoms): 22 to 386 s each on 16 vCPUs (AMD EPYC, Intel Xeon).", "searches for saddles and their ends with a learned potential, and not DFT (144 atoms): 38 s on one shared H100.", "rev-vdW-DF2 force constants of an adsorbate by finite differences in our DFT code, 6 runs (144 atoms): 865 to 2,709 s each on 16 vCPUs (AMD EPYC, Intel Xeon)."]}